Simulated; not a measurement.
{"formula": "TaV6Mo2", "space_group": "C2/m", "property": "relaxed structure and formation energy", "method": {"name": "r²SCAN", "program": "dft", "known_error": "On magnetic metals in our tests, it missed measured formation enthalpies by 0.08 eV per atom and volumes by 2% on average. Its competing phases and elements may have used any of our builds. Put on one zero, their energies agreed within 0.13 meV per atom in nine of ten, but about one magnetic run in fifty ended in another state."}, "notes": ["A learned potential took the relaxation's first steps, and DFT finished it. No distortion of lower symmetry was looked for, except any that an order of spins or orbitals brings, so the crystal may be unstable against one.", "The values with spin–orbit coupling rest on a further run, with no atom moved and the spins started along c. All the others leave it out.", "The hull is built from a list of measured and predicted phases of these elements, in the same method. Most of those were relaxed by a learned potential and then loosely by DFT, which in a few left the potential's cell as it was.", "In our tests the cohesive energies of 22 transition metals missed by 0.4 eV per atom on average, and a compound carries its elements' errors in proportion.", "The states at the Fermi level are averaged over about 0.1 eV.", "A label such as V1 counts that element's sites, in the structure's order.", "The formation energy is relative to bcc Ta, bcc V and bcc Mo.", "Our list of phases has no other structure of this formula, so none was compared."], "caution": "Some of these results are doubtful; see the notes after them.", "values": {"formation_energy_eV_per_atom": -0.059, "energy_above_hull_meV_per_atom": 57, "cohesive_energy_eV_per_atom": 5.31, "band_gap_eV": 0.0, "states_at_fermi_level_per_eV_per_atom": 1.18, "unenhanced_sommerfeld_coefficient_mJ_per_K2_per_mol_of_atoms": 2.78, "density_g_per_cm3": 8.72, "volume_Å3_per_atom": 14.35, "magnetic_order": "ferromagnetic", "kind_of_order_is_decided_in_this_method": false, "net_moment_μB_per_formula_unit": 1.46, "formation_energy_with_spin_orbit_eV_per_atom": -0.061, "band_gap_with_spin_orbit_eV": 0.0, "states_at_fermi_level_with_spin_orbit_per_eV_per_atom": 1.18, "dimensions_of_bonding": 3, "is_polar": false, "nearest_neighbours_Å": {"V–Mo": 2.58, "V–V": 2.59, "Ta–V": 2.72}, "neighbours": {"Ta": "8 V (4 at 2.72, 2 at 3.03 and 2 at 3.09 Å), 4 Mo at 2.73 Å and 2 Ta at 3.07 Å", "V1": "10 V (6 at 2.59 to 2.68 and 4 at 3.01 to 3.07 Å), 3 Mo (2 at 2.63 and 1 at 3.07 Å) and 1 Ta at 3.09 Å", "V2": "4 Mo (2 at 2.58, 1 at 3.16 and 1 at 3.22 Å), 7 V at 2.68 to 3.07 Å and 3 Ta (2 at 2.72 and 1 at 3.03 Å)", "V3": "3 Mo (2 at 2.58 and 1 at 3.02 Å) and 11 V at 2.59 to 3.07 Å", "Mo": "10 V (6 at 2.58 to 2.63 and 4 at 3.02 to 3.22 Å), 2 Ta at 2.73 Å and 2 Mo at 3.07 Å"}, "lowest_mixture_of_other_formulas": [{"formula": "V3Mo2", "space_group": "R-3m", "share_of_atoms": 0.367, "formation_energy_eV_per_atom": -0.121, "structure_is_by_analogy": true}, {"formula": "Ta2V3Mo", "space_group": "R-3m", "share_of_atoms": 0.333, "formation_energy_eV_per_atom": -0.18, "structure_is_from": "Alexandria"}, {"formula": "V14Mo", "space_group": "P-1", "share_of_atoms": 0.3, "formation_energy_eV_per_atom": -0.04, "structure_is_from": "our own calculations"}], "energy_above_that_mixture_meV_per_atom": 57}, "structure": {"cell": {"a": 9.67, "b": 3.067, "c": 9.181, "beta": 108.41}, "sites": [["Ta", "2a", 0, 0, 0], ["V", "4i", 0.0085, 0, 0.3393], ["V", "4i", 0.3296, 0, 0.1198], ["V", "4i", 0.3373, 0, 0.4429], ["Mo", "4i", 0.3256, 0, 0.7682]], "relaxed_in": "r²SCAN", "before_relaxation": {"source": "a calculated one from the Alexandria database", "space_group": "C2/m", "cell": {"a": 9.71, "b": 3.077, "c": 9.233, "beta": 108}, "sites": [["Ta", "2a", 0, 0, 0], ["V", "4i", 0.0075, 0, 0.3394], ["V", "4i", 0.3301, 0, 0.1193], ["V", "4i", 0.3376, 0, 0.4439], ["Mo", "4i", 0.3256, 0, 0.7684]]}}, "notes_on_the_results": {"notes": ["The magnetic order is undecided, since the lowest states are too close to rank with confidence. DFT often gives a metal weak moments that the real one lacks, so this one's may not be real."]}, "run_times": {"relaxation_and_ground_state": ["The learned potential PET-OMat, first guess at the structure, which DFT may not use (9 atoms): 12 s on 4 vCPUs (AMD EPYC).", "r²SCAN single point, 2 runs (9 atoms): 13 s (288 k-points, light settings) and 19 s (80 k-points, spin-polarised) on 4 vCPUs (AMD EPYC).", "r²SCAN single point, 13 runs: from 10 s (9 atoms, 288 k-points, spin-polarised, light settings) to 92 s (18 atoms, 144 k-points, spin-polarised, light settings) on 16 vCPUs, summing to 5.2 min.", "r²SCAN relaxation, 3 runs (9 atoms): from 24 s (800 k-points, 6 steps) to 47 s (800 k-points, spin-polarised, 4 steps) on 16 vCPUs (AMD EPYC), summing to 96 s.", "r²SCAN single point with band energies (9 atoms, 800 k-points, bands at 482 k-points, spin-polarised): 40 s on 16 vCPUs (AMD EPYC).", "r²SCAN single point with density of states (9 atoms, 180 k-points, 1,440-point k-mesh for the density of states, spin-polarised): 18 s on 16 vCPUs (AMD EPYC).", "r²SCAN+SOC single point with density of states (9 atoms, 180 k-points, 1,440-point k-mesh for the density of states): 73 s on 16 vCPUs (AMD EPYC).", "Together these used 2.4 vCPU-hours."]}}